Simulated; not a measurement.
{"formula": "Cd2Ta2O7", "space_group": "Fd-3m", "property": "infrared spectrum", "method": {"name": "r²SCAN, from the harmonic vibrations at Γ and the Born charges", "program": "dft", "known_error": "In our tests of r²SCAN on 200 measured infrared and Raman lines of 41 crystals, half of the frequencies were within 1.6% and nine in ten within 7%, soft ones worst, but no intensity was compared with a measurement."}, "notes": ["By symmetry, the optical modes are A1g + Eg + 4T2g, seen in Raman spectra alone; 7T1u, seen in infrared spectra alone; and 3A2u + 3Eu + 2T1g + 4T2u, seen in neither.", "Only a few kinds of bond are examined in naming a mode's motion, so it may also stretch others.", "The lines are at their harmonic, transverse frequencies. Stability away from Γ wasn't calculated. Intensities are areas, averaged over directions and for a mole of the formula as it's written. A relative one has the largest as 100, and is null where symmetry forbids the line. Only the main shares of the kinetic energy are given.", "The values leave out spin–orbit coupling.", "The remaining notes are on the crystal's structure and ground state.", "The gap in r²SCAN is typically 20 to 30% too narrow, by our tests."], "structure": {"origin_choice": 2, "cell": {"a": 10.391}, "sites": [["Cd", "16c", 0, 0, 0], ["Ta", "16d", 0.5, 0.5, 0.5], ["O", "8a", 0.125, 0.125, 0.125], ["O", "48f", 0.4321, 0.125, 0.125]], "relaxed_in": "r²SCAN", "starting_structure": "a measured one from the Crystallography Open Database"}, "values": {"infrared_active_lines": 7, "strongest_line_cm-1": 311, "its_intensity_km_per_mol": 6007, "total_intensity_km_per_mol": 17504, "highest_polar_longitudinal_frequency_cm-1": 751, "lines": [{"frequency_cm-1": 42, "symmetry": "T2u", "relative_intensity": null, "raman_active": false, "kinetic_energy": "Ta 58%, Cd 42%"}, {"frequency_cm-1": 65, "symmetry": "T1u", "relative_intensity": 6, "raman_active": false, "kinetic_energy": "Cd 64%, Ta 26%"}, {"frequency_cm-1": 65, "symmetry": "T2u", "relative_intensity": null, "raman_active": false, "kinetic_energy": "Cd 57%, Ta 40%"}, {"frequency_cm-1": 69, "symmetry": "Eu", "relative_intensity": null, "raman_active": false, "kinetic_energy": "Cd 96%"}, {"frequency_cm-1": 78, "symmetry": "T1u", "relative_intensity": 66, "raman_active": false, "kinetic_energy": "Cd 44%, O 31%, Ta 26%"}, {"frequency_cm-1": 126, "symmetry": "T1u", "relative_intensity": 32, "raman_active": false, "kinetic_energy": "Cd 47%, Ta 32%, O 21%"}, {"frequency_cm-1": 131, "symmetry": "Eu", "relative_intensity": null, "raman_active": false, "kinetic_energy": "Ta 58%, O 41%"}, {"frequency_cm-1": 196, "symmetry": "A2u", "relative_intensity": null, "raman_active": false, "kinetic_energy": "Cd 99%"}, {"frequency_cm-1": 215, "symmetry": "T1g", "relative_intensity": null, "raman_active": false, "kinetic_energy": "O 100%"}, {"frequency_cm-1": 217, "symmetry": "T2u", "relative_intensity": null, "raman_active": false, "kinetic_energy": "O 98%"}, {"frequency_cm-1": 243, "symmetry": "T1u", "relative_intensity": 3, "raman_active": false, "kinetic_energy": "O 92%"}, {"frequency_cm-1": 266, "symmetry": "A2u", "relative_intensity": null, "raman_active": false, "kinetic_energy": "Ta 95%"}, {"frequency_cm-1": 289, "symmetry": "T2g", "relative_intensity": null, "raman_active": true, "kinetic_energy": "O 100%"}, {"frequency_cm-1": 311, "symmetry": "T1u", "relative_intensity": 100, "raman_active": false, "kinetic_energy": "Ta 50%, O 44%"}, {"frequency_cm-1": 326, "symmetry": "Eg", "relative_intensity": null, "raman_active": true, "kinetic_energy": "O 100%"}, {"frequency_cm-1": 338, "symmetry": "T2g", "relative_intensity": null, "raman_active": true, "kinetic_energy": "O 100%"}, {"frequency_cm-1": 364, "symmetry": "A2u", "relative_intensity": null, "raman_active": false, "kinetic_energy": "O 93%"}, {"frequency_cm-1": 396, "symmetry": "T1u", "relative_intensity": 5, "raman_active": false, "kinetic_energy": "O 90%"}, {"frequency_cm-1": 398, "symmetry": "Eu", "relative_intensity": null, "raman_active": false, "kinetic_energy": "O 58%, Ta 38%"}, {"frequency_cm-1": 461, "symmetry": "T2g", "relative_intensity": null, "raman_active": true, "kinetic_energy": "O 100%"}, {"frequency_cm-1": 513, "symmetry": "A1g", "relative_intensity": null, "raman_active": true, "kinetic_energy": "O 100%"}, {"frequency_cm-1": 545, "symmetry": "T1u", "relative_intensity": 79, "raman_active": false, "kinetic_energy": "O 96%", "motion": "stretches Ta–O"}, {"frequency_cm-1": 609, "symmetry": "T2u", "relative_intensity": null, "raman_active": false, "kinetic_energy": "O 99%", "motion": "stretches Ta–O"}, {"frequency_cm-1": 675, "symmetry": "T1g", "relative_intensity": null, "raman_active": false, "kinetic_energy": "O 100%", "motion": "stretches Ta–O"}, {"frequency_cm-1": 921, "symmetry": "T2g", "relative_intensity": null, "raman_active": true, "kinetic_energy": "O 100%", "motion": "stretches Ta–O"}]}, "ground_state": {"method": "r²SCAN", "program": "dft", "energy_above_hull_meV_per_atom": 0, "magnetic_order": "none"}, "notes_on_the_results": {"notes": ["The Born charges, as means over directions and each element's atoms, are 2.53 for Cd, 7.87 for Ta and −2.97 for O. A line's dipole needn't follow from the mean Born charges, since their principal values run from −5.68 to −1.51 for O. A flat surface's strongest phonon polariton, at which the permittivity is −1, lies at 711 cm⁻¹, and most of its motion is that of lines of higher frequency than the one at 311 cm⁻¹."]}, "run_times": {"this_property": ["r²SCAN DFPT Γ-point phonons, permittivity and Born charges with their ground state (22 atoms, 3×3×3 k-mesh, further k-points of its own for the field's response): 65 s on 4 vCPUs (Intel Xeon 6975P-C).", "r²SCAN DFPT Γ-point phonons with their ground state (22 atoms, 5×5×5 k-mesh): 2.7 min on 4 vCPUs (Intel Xeon 6975P-C).", "Together these used 15 vCPU-minutes."]}}